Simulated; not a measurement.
{"formula": "Eu9MgB20O41S2", "space_group": "P6_3/m", "property": "relaxed structure and ground state", "method": {"name": "r²SCAN", "program": "dft", "in_general": "The crystal is relaxed with density functional theory in a plane-wave PAW code, using r²SCAN, a meta-GGA functional, with spin. DFT starts from a learned potential's guess (PET-MAD or PET-OMat) where that lies near the starting structure, and from the starting structure too where the guess goes far. A few collinear magnetic orders are tried wherever a moment survives, and the relaxation keeps the starting symmetry unless such an order lowers it. All this is at 0 K, for perfectly ordered crystals, without zero-point energy, spin–orbit coupling, a Hubbard U or long-range dispersion forces.", "caveats": ["r²SCAN can make the volume of a compound of divalent Eu 5% too small. It also binds trivalent Eu too weakly, by about 0.6 eV for each Eu atom beyond its usual error, in our test against measurement.", "The ground state's runs didn't search the filling of the open d or f shell, so a state of lower energy, perhaps with a gap, may have been missed."]}, "notes": ["r²SCAN can make the volume of a compound of divalent Eu 5% too small. It also binds trivalent Eu too weakly, by about 0.6 eV for each Eu atom beyond its usual error, in our test against measurement."], "caution": "Some of these results are doubtful; see the notes after them.", "values": {"volume_Å3_per_atom": 10.15, "density_g_per_cm3": 5.22, "formation_energy_eV_per_atom": -2.865, "cohesive_energy_eV_per_atom": 6.53, "band_gap_eV": 0.0, "magnetic_order": "ferromagnetic", "net_spin_moment_μB_per_formula_unit": 57.0, "largest_atomic_spin_moment_μB": 6.36}, "structure": {"cell": {"a": 8.271, "c": 25.019}, "sites": [["Eu", "6h", 0.0838, 0.3151, 0.25], ["Eu", "12i", 0.1088, 0.769, 0.6016], ["Mg", "2b", 0, 0, 0], ["B", "4f", "1/3", "2/3", 0.5284], ["B", "12i", 0.1365, 0.5018, 0.7], ["B", "12i", 0.1336, 0.7272, 0.0394], ["B", "12i", 0.1451, 0.6281, 0.1346], ["O", "4f", "1/3", "2/3", 0.5857], ["O", "6h", 0.4192, 0.392, 0.25], ["O", "12i", 0.0273, 0.3989, 0.6549], ["O", "12i", 0.0788, 0.8527, 0.053], ["O", "12i", 0.1167, 0.5946, 0.0757], ["O", "12i", 0.1795, 0.697, 0.6968], ["O", "12i", 0.186, 0.4815, 0.1523], ["O", "12i", 0.2013, 0.729, 0.511], ["S", "4e", 0, 0, 0.1811]], "relaxed_in": "r²SCAN", "starting_structure": "a measured one from the Crystallography Open Database", "before_relaxation": {"space_group": "P6_3/m", "cell": {"a": 8.271, "c": 24.919}, "sites": [["Eu", "6h", 0.0898, 0.3155, 0.25], ["Eu", "12i", 0.1081, 0.7729, 0.6038], ["Mg", "2b", 0, 0, 0], ["B", "4f", "1/3", "2/3", 0.5313], ["B", "12i", 0.1357, 0.5019, 0.6999], ["B", "12i", 0.1386, 0.7328, 0.0377], ["B", "12i", 0.1447, 0.628, 0.1318], ["O", "4f", "1/3", "2/3", 0.5886], ["O", "6h", 0.4254, 0.3911, 0.25], ["O", "12i", 0.0259, 0.3968, 0.6538], ["O", "12i", 0.0858, 0.8592, 0.0527], ["O", "12i", 0.1127, 0.5926, 0.0728], ["O", "12i", 0.1796, 0.6971, 0.6939], ["O", "12i", 0.1845, 0.4806, 0.1484], ["O", "12i", 0.2042, 0.734, 0.5132], ["S", "4e", 0, 0, 0.1711]]}}, "measured": ["The calculation began from the structure of COD 4127432 (Chi et al., Journal of the American Chemical Society, 2019, doi:10.1021/jacs.9b04627)."], "notes_on_the_results": {"notes": ["Relaxed Eu₉MgB₂₀O₄₁S₂: space group P6_3/m, 146 atoms in the primitive cell, 10.15 Å³ per atom, 5.22 g/cm³", "Neighbours: Eu1 has 6 O at 2.51 to 2.77 Å and 2 S at 2.91 Å [3 more O at 3.38 to 3.43 Å]. Eu2 has 8 O at 2.38 to 2.71 Å and 1 S at 3.18 Å [2 more O at 3.09 to 3.25 Å]. Mg has 6 O at 2.11 Å [MgO₆ octahedron, angles 85 to 95°]. B1, B2 and B4 have 4 O at 1.42 to 1.49 Å. B3 has 3 O (1 at 1.37 and 2 at 1.38 Å). O1 has 1 B at 1.44 Å and 3 Eu at 2.43 Å. O2, O6 and O7 have 2 B at 1.47 to 1.49 Å (113 to 126° apart) and 2 Eu at 2.51 to 2.77 Å. O3 and O8 have 2 B at 1.38 to 1.49 Å (129 to 131° apart) and 1 Eu at 2.38 to 2.47 Å. O4 has 1 B at 1.37 Å, 1 Mg at 2.11 Å and 2 Eu at 2.46 and 2.55 Å. O5 has 2 B at 1.38 and 1.49 Å (124° apart) and 1 Eu at 2.71 Å. S has 6 Eu (3 at 2.91 and 3 at 3.18 Å). The shortest Eu–B distance is 3.00 Å, Eu–Mg 3.55 Å and Eu–Eu 3.96 Å.", "DFT ends in this structure both from the starting structure and from a learned potential's guess.", "Formation energy: −2.865 eV per atom, from distorted bcc Eu (space group Cmme, antiferromagnetic in r²SCAN), hcp Mg (space group P6_3/mmc), α-rhombohedral B (space group R-3m), O₂ molecules and orthorhombic S₈ (space group Fddd).", "A moment of about 6 μB marks Eu as trivalent, or nearly so. The real trivalent ion has no moment in its ground state, since its orbital moment, which is left out here, cancels its spin. r²SCAN also puts its one empty majority-spin 4f level at or just above the Fermi level, which closes any real gap or makes it far too narrow.", "Magnetism: undecided, since a doubled cell would be over our limit of 160 atoms, and so no order that alternates from cell to cell was tried. The results here are for the lowest order that was found without doubling the cell, which is ferromagnetic, with a net moment of 57.00 μB per formula unit (μ₀M = 0.896 T). There too, the lowest states are too close to rank with confidence. The pairs that S bridges at over 140° are Eu–S–Eu at 5.98 Å (159°). The moments within atomic spheres, whose radii are about 0.4 of each atom's shortest bond and so grow with it, are Eu1 6.36, Eu2 6.19, O1 −0.04, S −0.12 μB.", "This is the lowest state found from 77 collinear starts. On the structure relaxed from parallel spins, rougher runs with fewer k-points give the states these energies in meV per Eu, by the share of pairs that are opposed: parallel, 0; none of Eu1–Eu2 at 3.96 Å, all of Eu2–Eu2 at 5.66 Å, none of Eu1–Eu2 at 5.98 Å and none of Eu2–Eu2 at 7.43 Å, +0.1; 1/4 of Eu1–Eu2 at 3.96 Å, half of Eu2–Eu2 at 5.66 Å, 1/4 of Eu1–Eu2 at 5.98 Å and half of Eu2–Eu2 at 7.43 Å, +0.6; all of Eu1–Eu2 at 3.96 Å, none of Eu2–Eu2 at 5.66 Å, all of Eu1–Eu2 at 5.98 Å and none of Eu2–Eu2 at 7.43 Å, +2.2. With the full k-points, and relaxed only where that promised a gain, the best other state lies 0.1 meV per Eu higher. The list leaves out further states, from +1.1 up.", "Band gap (r²SCAN): none, or under 0.05 eV. Its Fermi level lies less than 0.1 eV above a gap of about 0.3 eV, with 6 electrons between them for every 146 atoms, and less than 0.1 eV below a gap of about 3.0 eV, with 12 holes between them for every 146 atoms. The density of states at the Fermi level, averaged over about 0.1 eV, is 0.57 per eV per atom. Its spin polarisation is 100%, in favour of the majority spin. It is a half-metal: the minority spin has a gap of 4.48 eV, with the Fermi level 0.84 eV above the gap's lower edge. But r²SCAN puts europium's filled 4f states too high, which often closes a gap, and makes what is said of the two spins unreliable. The electrons here nearly fill whole bands, so the real crystal may well be a semiconductor."], "on_the_method": {"caveats": ["A moment of about 6 μB marks Eu as trivalent, or nearly so. The real trivalent ion has no moment in its ground state, since its orbital moment, which is left out here, cancels its spin. r²SCAN also puts its one empty majority-spin 4f level at or just above the Fermi level, which closes any real gap or makes it far too narrow.", "The density of states at the Fermi level, averaged over about 0.1 eV, is 0.57 per eV per atom. Its spin polarisation is 100%, in favour of the majority spin. It is a half-metal: the minority spin has a gap of 4.48 eV, with the Fermi level 0.84 eV above the gap's lower edge. But r²SCAN puts europium's filled 4f states too high, which often closes a gap, and makes what is said of the two spins unreliable."]}}, "run_times": {"this_calculation": ["The learned potential PET-OMat, first guess at the structure, which DFT may not use (146 atoms): 31 s on 4 vCPUs (AMD EPYC).", "r²SCAN single point, 83 runs (146 atoms, spin-polarised): from 46 s (9 k-points) to 13 min (32 k-points, light settings) on 16 vCPUs, summing to 7.5 h.", "r²SCAN relaxation, 2 runs (146 atoms, spin-polarised, 7 steps): 4.0 min (32 k-points) and 4.7 min (50 k-points) on 16 vCPUs (AMD EPYC).", "r²SCAN single point with band energies, 2 runs (146 atoms, 72 k-points, spin-polarised): 11 min (bands at 25 k-points) and 14 min (bands at 48 k-points) on 16 vCPUs (AMD EPYC).", "Together these used 128 vCPU-hours."]}}